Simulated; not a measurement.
{"formula": "NaCuZrSe3", "space_group": "Pnma", "property": "electric field gradients and quadrupole couplings", "method": {"name": "r²SCAN", "program": "dft", "known_error": "In our tests on 74 crystals, 83 quadrupole couplings of various elements lay typically 10% from the measured ones, and within 25% four times in five, though small ones can be far off."}, "notes": ["The gradients are for atoms at rest. Vzz is the tensor's principal value of largest size. A coupling is the size of eQVzz/h, for the isotope's tabulated quadrupole moment Q (Stone, IAEA, INDC(NDS)-0833, 2021). A site's number counts its element's sites in the structure's order.", "The remaining notes are on the crystal's structure and ground state.", "r²SCAN puts Cu's and Ag's filled d levels too high, so such a compound's gap is typically 0.6 to 1.1 eV too narrow, and can close."], "values": {"sites": {"Na": {"Vzz_1e21_V_per_m2": 0.45, "asymmetry": 0.01, "isotope": "23Na", "quadrupole_coupling_size_MHz": 1.13, "highest_NQR_line_MHz": 0.564}, "Cu": {"Vzz_1e21_V_per_m2": 2.03, "asymmetry": 0.2, "Vzz_axis": "at 25° to its shortest bond (to Se)", "isotope": "63Cu", "quadrupole_coupling_size_MHz": 10.8, "highest_NQR_line_MHz": 5.42}, "Zr": {"Vzz_1e21_V_per_m2": -2.7, "asymmetry": 0.49, "isotope": "91Zr", "quadrupole_coupling_size_MHz": 11.5, "highest_NQR_line_MHz": 3.31}, "Se1": {"Vzz_1e21_V_per_m2": -2.29, "asymmetry": 0.56}, "Se2": {"Vzz_1e21_V_per_m2": 9.05, "asymmetry": 0.19}, "Se3": {"Vzz_1e21_V_per_m2": -10.6, "asymmetry": 0.67}}}, "structure": {"cell": {"a": 13.595, "b": 3.852, "c": 10.323}, "sites": [["Na", "4c", 0.2281, 0.25, 0.0443], ["Cu", "4c", 0.493, 0.25, 0.5907], ["Zr", "4c", 0.0099, 0.25, 0.3218], ["Se", "4c", 0.1037, 0.25, 0.5643], ["Se", "4c", 0.3633, 0.25, 0.7512], ["Se", "4c", 0.3955, 0.25, 0.3826]], "relaxed_in": "r²SCAN", "starting_structure": "a calculated one from the Materials Project"}, "ground_state": {"method": "r²SCAN", "program": "dft", "energy_above_hull_meV_per_atom": 0, "magnetic_order": "none"}, "notes_on_the_results": {"notes": ["By Löwdin's projections, Cu's d orbitals hold 9.77 electrons, and dxy + dx²−y² − (dxz + dyz)/2 − dz² is +0.04, with z along the axis of Vzz. These counts move charge from anions to cations, so they compare only between sites with like neighbours, and to about 0.03 electron. A positive imbalance makes Vzz more positive, but uneven p orbitals, which aren't counted, often outweigh it."]}, "run_times": {"this_property": ["r²SCAN single point with electric field gradients (24 atoms, 84 k-points): 25 s on 16 vCPUs (AMD EPYC).", "r²SCAN single point (24 atoms, 84 k-points): 33 s on 16 vCPUs (AMD EPYC).", "Together these used 15 vCPU-minutes."]}}